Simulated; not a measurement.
{"formula": "HfZrCTe", "space_group": "P-3m1", "property": "electric field gradients and quadrupole couplings", "method": {"name": "r²SCAN", "program": "dft", "known_error": "In our tests on 74 crystals, 83 quadrupole couplings of various elements lay typically 10% from the measured ones, and within 25% four times in five, though small ones can be far off."}, "notes": ["The gradients are for atoms at rest. Vzz is the tensor's principal value of largest size. A coupling is the size of eQVzz/h, for the isotope's tabulated quadrupole moment Q (Stone, IAEA, INDC(NDS)-0833, 2021). A site's number counts its element's sites in the structure's order.", "Spin–orbit coupling is left out, which can move the gradients at and beside Hf and Te. In our tests it moved some heavy elements' by next to nothing, and Bi's in Bi₂Se₃ by over half."], "caution": "Some of these results are doubtful; see the notes after them.", "values": {"sites": {"Hf": {"Vzz_1e21_V_per_m2": 6.72, "asymmetry": 0.0, "Vzz_axis": "along c", "isotope": "177Hf", "quadrupole_coupling_size_MHz": 548, "highest_NQR_line_MHz": 117}, "Zr": {"Vzz_1e21_V_per_m2": 3.51, "asymmetry": 0.0, "isotope": "91Zr", "quadrupole_coupling_size_MHz": 15.0, "highest_NQR_line_MHz": 4.49}, "C1": {"Vzz_1e21_V_per_m2": 0.03}, "C2": {"Vzz_1e21_V_per_m2": 0.22, "asymmetry": 0.0}, "Te": {"Vzz_1e21_V_per_m2": 11.9, "asymmetry": 0.0}}}, "structure": {"cell": {"a": 3.54, "c": 13.191}, "sites": [["Hf", "2d", "1/3", "2/3", 0.0869], ["Zr", "2d", "1/3", "2/3", 0.4109], ["C", "1a", 0, 0, 0], ["C", "1b", 0, 0, 0.5], ["Te", "2d", "1/3", "2/3", 0.7532]], "relaxed_in": "r²SCAN", "starting_structure": "a calculated one from the Open Quantum Materials Database"}, "ground_state": {"method": "r²SCAN", "program": "dft", "energy_above_hull_meV_per_atom": 67, "magnetic_order": "none"}, "notes_on_the_results": {"notes": ["At Zr, C1, C2 and Te, a coarser mesh of k-points may change the gradient by up to a quarter, or by 0.04 × 10²¹ V/m² where it is small.", "At C1 the asymmetry comes out as 0.00. Only Vzz is given as a value, and it shows only that the gradient is near zero, since in a metal so small a one may be mostly the k-mesh's noise."]}, "run_times": {"this_property": ["r²SCAN single point with electric field gradients, 2 runs (8 atoms): 15 s (1,620 k-points) and 25 s (3,703 k-points) on 16 vCPUs (Intel Xeon)."]}}